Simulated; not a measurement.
{"formula": "Ca3MgP", "space_group": "P2_1/m", "property": "relaxed structure and formation energy", "method": {"name": "r²SCAN+rVV10", "program": "dft"}, "notes": ["A learned potential took the relaxation's first steps, and DFT finished it. No distortion of lower symmetry was looked for, except any that an order of spins or orbitals brings, so the crystal may be unstable against one.", "The hull is built from a list of measured and predicted phases of these elements, in the same method. Most of those were relaxed by a learned potential and then loosely by DFT, which in a few left the potential's cell as it was.", "The states at the Fermi level are averaged over about 0.1 eV.", "A label such as Ca1 counts that element's sites, in the structure's order.", "The formation energy is relative to fcc Ca, hcp Mg and black P (measured enthalpies usually start from red P or else from white P, which lies higher).", "Our list of phases has no other structure of this formula, so none was compared."], "caution": "Some of these results are doubtful; see the notes after them.", "structure": {"cell": {"a": 7.395, "b": 4.315, "c": 9.584, "beta": 99.95}, "sites": [["Ca", "2e", 0.0334, 0.25, 0.1552], ["Ca", "2e", 0.5393, 0.25, 0.156], ["Ca", "2e", 0.6646, 0.25, 0.6067], ["Mg", "2e", 0.1405, 0.25, 0.586], ["P", "2e", 0.7307, 0.25, 0.914]], "relaxed_in": "r²SCAN+rVV10", "before_relaxation": {"source": "a calculated one from the Alexandria database", "space_group": "P2_1/m", "cell": {"a": 7.353, "b": 4.361, "c": 9.614, "beta": 99.29}, "sites": [["Ca", "2e", 0.0313, 0.25, 0.155], ["Ca", "2e", 0.5377, 0.25, 0.1553], ["Ca", "2e", 0.6662, 0.25, 0.606], ["Mg", "2e", 0.1436, 0.25, 0.5894], ["P", "2e", 0.732, 0.25, 0.9126]]}}, "values": {"formation_energy_eV_per_atom": -0.666, "energy_above_hull_meV_per_atom": 57, "cohesive_energy_eV_per_atom": 3.07, "band_gap_eV": 0.0, "states_at_fermi_level_per_eV_per_atom": 0.39, "unenhanced_sommerfeld_coefficient_mJ_per_K2_per_mol_of_atoms": 0.91, "density_g_per_cm3": 1.93, "volume_Å3_per_atom": 30.12, "magnetic_order": "ferromagnetic", "kind_of_order_is_decided_in_this_method": false, "net_moment_μB_per_formula_unit": 0.41, "dimensions_of_bonding": 3, "is_polar": false, "nearest_neighbours_Å": {"Ca–P": 2.9, "Mg–Mg": 3.24}, "neighbours": {"Ca1": "3 P (2 at 2.92 and 1 at 2.93 Å), 6 Ca at 3.62 to 3.74 Å and 2 Mg at 3.68 Å", "Ca2": "3 P (1 at 2.92 and 2 at 2.94 Å), 6 Ca at 3.64 to 3.74 Å and 2 Mg at 3.79 Å", "Ca3": "1 P at 2.90 Å, 4 Mg (2 at 3.33, 1 at 3.56 and 1 at 3.85 Å) and 6 Ca (2 at 3.61, 2 at 3.62 and 2 at 3.64 Å)", "Mg": "2 Mg at 3.24 Å and 8 Ca at 3.33 to 3.85 Å", "P": "7 Ca at 2.90 to 2.94 Å"}, "lowest_mixture_of_other_formulas": [{"formula": "Ca5P3", "space_group": "P6_3/mcm", "share_of_atoms": 0.533, "formation_energy_eV_per_atom": -1.28, "structure_is_by_analogy": true}, {"formula": "CaMg2", "space_group": "P6_3/mmc", "share_of_atoms": 0.3, "formation_energy_eV_per_atom": -0.133, "structure_is_from": "the Materials Project"}, {"formula": "Ca", "share_of_atoms": 0.167}], "energy_above_that_mixture_meV_per_atom": 57}, "notes_on_the_results": {"notes": ["Through their 3 P, Ca1 and Ca2 each share edges with 3 Ca, and corners with 12 Ca (Ca–P–Ca 77 to 154°). Through its 1 P, Ca3 shares corners with 6 Ca (Ca–P–Ca 77 to 142°). That count leaves out Mg.", "The magnetic order is undecided, since the lowest states are too close to rank with confidence. DFT often gives a metal weak moments that the real one lacks, so this one's may not be real."], "on_the_method": {"known_error": "On compounds with a large volume per atom in our tests, it missed measured formation enthalpies by 0.06 eV per atom and volumes by 1.7% on average. Its competing phases and elements may have used any of our builds. Put on one zero, their energies agreed within 0.13 meV per atom in nine of ten, but about one magnetic run in fifty ended in another state."}}, "run_times": {"relaxation_and_ground_state": ["The learned potential PET-MAD, first guess at the structure, which DFT may not use (10 atoms): 12 s on 4 vCPUs (AMD EPYC).", "r²SCAN+rVV10 single point, 2 runs (10 atoms): 17 s (120 k-points, light settings) and 20 s (36 k-points, spin-polarised) on 4 vCPUs (AMD EPYC).", "r²SCAN+rVV10 single point, 11 runs: from 9 s (10 atoms, 294 k-points) to 55 s (10 atoms, 120 k-points, spin-polarised, light settings) on 16 vCPUs (AMD EPYC), summing to 4.4 min.", "r²SCAN+rVV10 relaxation, 4 runs (10 atoms): from 12 s (120 k-points, 5 steps) to 23 s (294 k-points, 5 steps) on 16 vCPUs (AMD EPYC), summing to 66 s.", "r²SCAN+rVV10 single point with band energies (10 atoms, 294 k-points, bands at 222 k-points, spin-polarised): 39 s on 16 vCPUs (AMD EPYC).", "Together these used 1.7 vCPU-hours."]}}